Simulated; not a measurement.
{"material": "amorphous Al₃₂Hf₃₁Si₂₆Sc₁₁ oxide", "nominal_atomic_percent": {"Al": 11.49, "Hf": 11.13, "O": 64.09, "Sc": 3.95, "Si": 9.34}, "how_its_cells_were_made": "The learned potential PET-MAD-S 1.6 cooled 6 melts of about 101 atoms (starting temperature 4000 to 4400 K) at 89 to 98 K/ps, with its pressure corrected to DFT's, to 45% of their starting temperature, and then to 300 K in a few ps. VASP, in r²SCAN+rVV10 without spin, then relaxed each glass's atoms and volume at 0 K. Springs kept the hot anions from pairing. So fast a quench leaves more disorder than a real glass has, and the composition may really crystallise or unmix.", "cell": "Number 6 of 6. One cell's values scatter about the glass's.", "atoms_in_the_cell": {"Al": 12, "Hf": 11, "O": 64, "Sc": 4, "Si": 9}, "structure": {"method": "A learned potential's quench, last relaxed in r²SCAN+rVV10 by our DFT code.", "cubic_cell_side_angstrom": 10.791, "positions_angstrom": {"Al": [[4.98, 3.35, 8.66], [2.96, 8.93, 6.19], [4.79, 6.24, 1.22], [0.74, 6.78, 1.89], [1.92, 4.31, 8.35], [1.3, 3.26, 5.33], [2.1, 1.43, 1.12], [6.92, 9.1, 0.58], [5.26, 1.11, 3.27], [6.08, 3.23, 0.86], [5.78, 5.82, 5.14], [9.12, 9.84, 4.84]], "Hf": [[4.52, 0.59, 6.82], [8.17, 0.81, 7.39], [1.89, 7.57, 10.18], [8.19, 0.73, 1.85], [8.94, 6.97, 6.62], [10.28, 1.81, 9.72], [10.42, 5.28, 9.75], [5.02, 0.63, 10.67], [6.27, 8.71, 3.36], [9.47, 8.84, 9.21], [0.99, 0.57, 6.28]], "O": [[3.74, 5.29, 2.22], [8.35, 8.78, 7.47], [2.75, 7.4, 6.97], [1.89, 4.77, 6.59], [5.17, 1.94, 1.7], [0.54, 0.88, 8.12], [9.94, 5.83, 5.3], [10.68, 6.74, 0.3], [8.82, 5.15, 1.83], [8.43, 2.58, 8.6], [4.17, 6.89, 10.45], [7.76, 9.44, 2.16], [2.47, 3.87, 4.14], [9.57, 0.12, 3.46], [6.98, 1.71, 3.6], [3.4, 3.85, 8.95], [1.54, 5.84, 9.21], [10.05, 8.36, 5.38], [8.63, 4.76, 7.09], [6.29, 4.4, 8.23], [7.46, 9.32, 4.89], [9.88, 2.56, 2.66], [7.77, 2.82, 1.28], [6.96, 0.15, 0.38], [8.32, 5.08, 9.67], [9.09, 0.05, 9.02], [8.14, 8.13, 10.5], [1.55, 9.31, 5.11], [9.89, 6.9, 8.39], [6.04, 4.99, 0.81], [8.42, 3.9, 4.46], [5.56, 6.97, 3.89], [7.0, 6.71, 6.12], [5.66, 2.53, 10.08], [0.33, 3.64, 8.75], [9.63, 0.16, 6.12], [0.14, 7.9, 3.06], [1.71, 6.74, 4.79], [4.13, 0.66, 8.84], [1.07, 0.61, 2.22], [4.62, 9.4, 5.86], [2.52, 2.99, 1.68], [3.22, 0.23, 0.49], [9.61, 0.88, 0.62], [7.49, 2.19, 6.12], [6.18, 7.53, 1.43], [0.65, 9.13, 9.6], [1.31, 1.5, 10.36], [2.17, 7.56, 1.26], [4.51, 1.46, 4.8], [5.41, 9.31, 10.43], [2.61, 10.41, 7.1], [4.91, 2.53, 7.11], [10.11, 3.57, 0.22], [5.16, 10.22, 2.89], [0.73, 1.64, 4.51], [4.12, 5.52, 5.72], [6.38, 10.74, 7.34], [5.51, 7.84, 8.28], [1.06, 5.12, 2.31], [2.32, 2.16, 6.32], [3.18, 8.86, 9.27], [5.94, 4.0, 4.77], [10.51, 3.29, 6.0]], "Sc": [[4.05, 3.32, 5.5], [6.36, 8.69, 6.76], [7.69, 6.18, 0.61], [2.17, 10.76, 9.29]], "Si": [[4.63, 8.18, 9.55], [0.68, 8.0, 4.54], [7.17, 2.89, 4.73], [2.63, 6.12, 6.01], [7.83, 4.12, 8.41], [9.2, 3.61, 1.57], [10.77, 1.24, 3.15], [2.45, 4.35, 2.52], [9.41, 4.36, 5.65]]}}, "density": {"method": "The volume that VASP's r²SCAN+rVV10 gave after the learned potential's quench.", "known_error": "It was 4% from the measured density (root mean square) in 45 oxide glasses and dense films.", "g_per_cm3": 4.95}, "thermal_conductivity": {"method": "Calculated by the harmonic theory of Allen and Feldman, in r²SCAN+rVV10 without spin, by our plane-wave PAW DFT code. That relaxed the cell's atoms again at its volume, to 0.003 eV/Å, and found its force constants by perturbation theory, at 500 eV and Γ. They were interpolated to 4×4×4 wavevectors, with the long-ranged forces of the Born charges. A mode's diffusivity sums its couplings to the others by the heat flux, and we gave that sum's delta function a Gaussian's standard deviation of 1.3 meV, which is four spacings of the lower half of the modes. The modes have Bose–Einstein statistics, and the structure is frozen at every temperature. Anharmonicity, the long free paths of sound waves, any electrons' heat and a film's interfaces are left out.", "known_error": "It usually reads low, and it failed its check on films. For about 55 bulk oxide glasses at room temperature, it gave a median 0.8 of the measured value, and 0.65 to 1.1 for eight in ten. About a quarter of those were measured as diffusivities, which we multiplied by our own heat capacities. For 19 oxide and nitride films the median was 0.8 too, but that range was 0.5 to 1.6, and it predicted the changes between one laboratory's films no better than assuming none. In–Zn and In–Ga–Zn oxides read 0.45 to 0.75, and no oxide of Hf or Zr could be checked. Other temperatures are nearly unchecked, and the cold values can be much lower still, as Si₃N₄'s was at 100 K.", "at_300_k_w_per_m_k": 0.778, "along_x_y_and_z_at_300_k_w_per_m_k": [0.866, 0.738, 0.731], "by_temperature_w_per_m_k": {"100 K": 0.361, "150 K": 0.514, "200 K": 0.63, "250 K": 0.715, "300 K": 0.778, "400 K": 0.861, "500 K": 0.91, "600 K": 0.94}}, "dielectric_response": {"method": "Perturbation theory in r²SCAN+rVV10 by our DFT code, on a shifted 2×2×2 mesh, with the ions' part from the harmonic modes at Γ. One soft mode can dominate that part in a cell.", "known_error": "These weren't themselves checked against measurements. In 356 oxide cells both constants were a median 2% above those of a method in VASP, whose static constant erred by about 25% against measured oxides. That one was 1.6 to 1.8 times too high for five of nine films with much La or Zr, and only 0.4 to 0.6 of the four highest measured constants, those of Nb₂O₅, SrTa₂O₆, LaLuO₃ and a bismuth borate.", "electronic_dielectric_constant": 3.18, "static_dielectric_constant": 9.83, "mean_born_charges_e": {"Al": 2.81, "Hf": 4.5, "O": -2.0, "Sc": 3.58, "Si": 3.37}}, "run_times": ["r²SCAN+rVV10 relaxation, perturbation theory with a field and Allen–Feldman sums in our DFT code (100 atoms): 585 s on 16 vCPUs (AMD EPYC)."]}